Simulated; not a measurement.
{"formula": "TaNbFe2B2", "space_group": "Amm2", "property": "magnetic moments under pressure", "method": {"name": "r²SCAN, from cells of slightly less and more volume with the shape and atoms relaxed, at 0 K", "program": "dft", "known_error": "In our tests of r²SCAN on three strongly magnetic metals, the net moment's fall with pressure was within 12% of the measured one in two of them, but three times too small in YFe₂, and in 29 crystals whose d ln m/d ln V was 1 or more, another meta-GGA found no magnetic order in half, and typically differed by a factor of two in the rest."}, "notes": ["The values leave out spin–orbit coupling.", "The remaining notes are on the crystal's structure and ground state.", "r²SCAN puts the magnetic metals Cr, Fe and Co too low in energy beside many of their compounds, so one that has been made can seem unstable, most of all where that element is among its competing phases.", "r²SCAN can give a metal moments that are too large, or that the real one lacks, and can choose the wrong order."], "structure": {"cell": {"a": 3.07, "b": 3.224, "c": 13.941}, "sites": [["Ta", "2a", 0, 0, 0], ["Nb", "2b", 0.5, 0, 0.1874], ["Fe", "2a", 0, 0, 0.7993], ["Fe", "2b", 0.5, 0, 0.3899], ["B", "2a", 0, 0, 0.6278], ["B", "2b", 0.5, 0, 0.5589]], "relaxed_in": "r²SCAN", "starting_structure": "a calculated one from the Open Quantum Materials Database"}, "values": {"log_moment_slope_with_log_volume": 1.11, "hydrostatic_bulk_modulus_GPa": 231}, "ground_state": {"method": "r²SCAN", "program": "dft", "energy_above_hull_meV_per_atom": 48, "magnetic_order": "ferromagnetic"}, "notes_on_the_results": {"notes": ["With 2% less and more volume (steps of 0.02 in ln V), and the shape and atoms relaxed, in the same magnetic order, the pressure changes by +4.82 and −4.40 GPa, which is a bulk modulus of 231 GPa. Each 1% of volume changes a by 0.28%, b by 0.34% and c by 0.38%.", "The integral of the spin density's size, which is 1.01 μB per atom, changes by −2.21% when squeezed and by +2.22% when stretched, so d ln m/d ln V is 1.11. The net moment changes by −0.051 and +0.050 μB per formula unit."]}, "run_times": {"this_property": ["r²SCAN relaxation in a fixed cell, 8 runs (6 atoms, 1,200 k-points, spin-polarised): from 17 s (1 step) to 41 s (3 steps) on 16 vCPUs (Intel Xeon), summing to 3.7 min."]}}